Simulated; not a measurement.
{"formula": "C14H16N2O3", "space_group": "P-1", "property": "effective masses", "method": {"name": "r²SCAN+rVV10 without spin–orbit coupling or phonons, as the bare bands' conductivity masses, averaged over each edge's carriers at 300 K", "program": "The DFT code and BoltzTraP2 26.3.1"}, "notes": ["A carrier's mass is the harmonic mean over directions.", "The distance to the next band is the least at one k-point, among the states within 0.1 eV of the edge.", "Values are capped at 50 mₑ. A heavier mass is only rough, and the interpolation's noise can make it far too light.", "Coordinates of k are in the reciprocal axes of the conventional cell.", "The remaining notes are on the crystal's structure and ground state.", "In a crystal of molecules, the gap in r²SCAN+rVV10 was typically 35 to 45% narrower than by G₀W₀ in our tests."], "structure": {"cell": {"a": 7.411, "b": 8.313, "c": 11.411, "alpha": 69.87, "beta": 84.88, "gamma": 66.7}, "sites": [["C", "2i", 0.0001, 0.1291, 0.1325], ["C", "2i", 0.1263, 0.6841, 0.9524], ["C", "2i", 0.2046, 0.2561, 0.7133], ["C", "2i", 0.2344, 0.5009, 0.5406], ["C", "2i", 0.2411, 0.5247, 0.9197], ["C", "2i", 0.2504, 0.932, 0.5418], ["C", "2i", 0.2516, 0.4078, 0.4579], ["C", "2i", 0.2518, 0.6751, 0.4974], ["C", "2i", 0.285, 0.4846, 0.3316], ["C", "2i", 0.2916, 0.7477, 0.3733], ["C", "2i", 0.3049, 0.373, 0.2516], ["C", "2i", 0.3075, 0.6535, 0.2907], ["C", "2i", 0.3267, 0.3859, 0.0296], ["C", "2i", 0.4645, 0.1906, 0.0511], ["H", "2i", 0.088, 0.9398, 0.8048], ["H", "2i", 0.0858, 0.0394, 0.0796], ["H", "2i", 0.0987, 0.141, 0.1918], ["H", "2i", 0.0865, 0.2463, 0.6687], ["H", "2i", 0.1415, 0.0349, 0.4664], ["H", "2i", 0.1766, 0.2326, 0.8118], ["H", "2i", 0.2279, 0.9759, 0.6231], ["H", "2i", 0.2365, 0.2757, 0.4884], ["H", "2i", 0.2567, 0.5145, 0.8271], ["H", "2i", 0.3111, 0.8781, 0.3409], ["H", "2i", 0.3472, 0.1542, 0.7011], ["H", "2i", 0.3367, 0.712, 0.1944], ["H", "2i", 0.3979, 0.9157, 0.5102], ["H", "2i", 0.3988, 0.0923, 0.1033], ["H", "2i", 0.4018, 0.8446, 0.8958], ["H", "2i", 0.5045, 0.1726, 0.9608], ["O", "2i", 0.202, 0.4392, 0.6634], ["O", "2i", 0.2293, 0.7581, 0.5834], ["O", "2i", 0.3554, 0.2039, 0.2929], ["N", "2i", 0.1413, 0.6496, 0.0738], ["N", "2i", 0.2651, 0.4654, 0.122]], "relaxed_in": "r²SCAN+rVV10", "starting_structure": "a measured one from the Crystallography Open Database"}, "values": {"electron_mass_mₑ": 6.7, "electron_masses_by_direction_mₑ": {"at 6° from c": 3.0, "at 25° from the normal to the ac plane": 12, "at 3° from the normal to the bc plane": 38}, "electron_density_of_states_mass_mₑ": 8.0, "effective_density_of_conduction_states_at_300_K_per_cm3": 5.7e+20, "conduction_bottom_at": "zone-boundary point k = (0.5, 0.5, 0.5)", "distance_to_the_next_conduction_band_eV": 0.06, "hole_mass_mₑ": 4.7, "hole_masses_by_direction_mₑ": {"at 3° from a": 2.0, "at 20° from the normal to the ac plane": 8.3, "normal to the ab plane": "over 50"}, "hole_density_of_states_mass_mₑ": 5.5, "effective_density_of_valence_states_at_300_K_per_cm3": 3.2e+20, "valence_top_at": "zone-boundary point k = (0, 0.5, 0)", "distance_to_the_next_valence_band_eV": 0.46}, "ground_state": {"method": "r²SCAN+rVV10", "program": "dft", "energy_above_hull_meV_per_atom": 222, "magnetic_order": "none"}, "notes_on_the_results": {"notes": ["Holes, whose edge lies at the zone-boundary point k = (0, 0.5, 0): 1.96 mₑ at 3° from a, 8.26 at 20° from the normal to the ac plane and 270 normal to the ab plane, with a harmonic mean of 4.73. Their density-of-states mass, with all bands and valleys, is 5.46 mₑ. At the edge's own wavevector, the next band lies 0.62 eV lower. Among the states within 0.1 eV of the edge, that vertical distance falls to about 0.46 eV.", "The remaining notes are on the crystal's structure and ground state.", "Its volume ends 5% smaller than in the measured structure from which it began. The calculation leaves out thermal and zero-point expansion."], "on_the_method": {"known_error": "We have no test on crystals of molecules or on bands as narrow as its electrons' and holes', whose masses depend strongly on the functional, and whose real carriers often hop as small polarons."}}, "run_times": {"this_property": ["r²SCAN+rVV10 single point with band energies, 6 runs (70 atoms, 18 k-points): from 9 s (bands at 1 k-point) to 55 s (bands at 320 k-points) on 16 vCPUs, summing to 2.8 min.", "BoltzTraP2, band interpolation and Boltzmann transport (70 atoms, 4 bands, 329 irreducible k-points): 3 s on 4 vCPUs (Intel Xeon).", "Together these used 46 vCPU-minutes."]}}